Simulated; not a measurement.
{"formula": "C6H15AgF6N3P", "space_group": "P-1", "property": "band gap", "method": {"name": "HSE06, without phonons or spin–orbit coupling, but for the values that name the coupling", "program": "dft"}, "values": {"band_gap_eV": 5.24, "gap_type": "direct", "valence_top_at": "Γ", "conduction_bottom_at": "Γ", "least_direct_gap_eV": 5.24, "band_gap_with_spin_orbit_eV": 5.22}, "structure": {"cell": {"a": 6.573, "b": 9.038, "c": 9.831, "alpha": 105.82, "beta": 100.1, "gamma": 97.55}, "sites": [["Ag", "2i", 0.1576, 0.2556, 0.3356], ["C", "2i", 0.2511, 0.5939, 0.6171], ["C", "2i", 0.3449, 0.7671, 0.6869], ["C", "2i", 0.3981, 0.4888, 0.657], ["C", "2i", 0.4155, 0.8051, 0.8504], ["C", "2i", 0.4474, 0.3031, 0.1012], ["C", "2i", 0.4548, 0.5249, 0.8215], ["P", "2i", 0.1744, 0.8166, 0.2223], ["N", "2i", 0.1848, 0.86, 0.6542], ["N", "2i", 0.2306, 0.2689, 0.1246], ["N", "2i", 0.2987, 0.3235, 0.5813], ["H", "2i", 0.1059, 0.5686, 0.6552], ["H", "2i", 0.1469, 0.3435, 0.0894], ["H", "2i", 0.1593, 0.1609, 0.0566], ["H", "2i", 0.1745, 0.8657, 0.5515], ["H", "2i", 0.2054, 0.5671, 0.4993], ["H", "2i", 0.1781, 0.2949, 0.6274], ["H", "2i", 0.2316, 0.9726, 0.7194], ["H", "2i", 0.2747, 0.7951, 0.8952], ["H", "2i", 0.3107, 0.4972, 0.8588], ["H", "2i", 0.4028, 0.2543, 0.6022], ["H", "2i", 0.4361, 0.282, -0.0153], ["H", "2i", 0.4384, 0.5494, 0.1479], ["H", "2i", 0.4821, 0.7963, 0.6423], ["H", "2i", 0.4577, 0.4892, 0.3816], ["H", "2i", 0.4987, 0.9267, 0.8959], ["F", "2i", 0.0779, 0.2112, 0.7902], ["F", "2i", 0.1428, 0.6708, 0.0775], ["F", "2i", 0.1508, 0.9345, 0.1253], ["F", "2i", 0.1958, 0.6983, 0.3199], ["F", "2i", 0.2054, 0.961, 0.3691], ["F", "2i", 0.4258, 0.8462, 0.2355]], "relaxed_in": "r²SCAN+rVV10", "starting_structure": "a measured one from the Crystallography Open Database"}, "ground_state": {"method": "r²SCAN+rVV10", "program": "dft", "energy_above_hull_meV_per_atom": 100, "band_gap_eV": 4.02, "magnetic_order": "none"}, "notes_on_the_results": {"notes": ["The gap with spin–orbit coupling is HSE06's, less the 0.02 eV that the coupling takes from the gap in r²SCAN on this structure.", "The remaining notes are on the crystal's structure and ground state.", "Its volume ends 6% smaller than in the measured structure from which it began. The calculation leaves out thermal and zero-point expansion."], "on_the_method": {"known_error": "In our tests on ten ionic halides to which it gave 4 to 6 eV, HSE06 was 1.1 to 2.6 eV narrower than the measured band gap."}}, "run_times": {"this_property": ["HSE06 single point with band energies (64 atoms, 12 k-points, bands at 6 k-points): 34 s on 16 vCPUs (AMD EPYC).", "r²SCAN single point, 2 runs (64 atoms): 8 s (24 k-points) and 29 s (96 k-points) on 16 vCPUs (AMD EPYC).", "r²SCAN single point with band energies, 2 runs (64 atoms, 24 k-points): 10 s (bands at 8 k-points) and 27 s (bands at 84 k-points) on 16 vCPUs (AMD EPYC).", "r²SCAN+SOC single point with band energies (64 atoms, 24 k-points, with a search for the band edges over many further k-points): 34 s on 16 vCPUs (AMD EPYC).", "Together these used 38 vCPU-minutes.", "Of these, the runs added for a study of the band edges with spin–orbit coupling (methods run: r²SCAN, r²SCAN+SOC) used 29 vCPU-minutes.", "A calculation may also rest on runs that weren't added for it."]}}